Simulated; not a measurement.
{"property": "adsorption energy", "adsorbate": "SiH3(NEt2)", "adsorbate_name": "(diethylamino)silane", "adsorbate_formula": "C4H13NSi", "surface": "bare W(110)", "series": ["Adsorption of the monoaminosilanes on bare W(110), changing the amino group", "Adsorption of SiH3(NEt2) on the close-packed faces of bare metals, changing the metal", "Adsorption of SiH3(NEt2) on the metals, nitrides and oxides that meet in selective deposition, changing the surface"], "definition": "The energy of the slab with one adsorbate, less those of the relaxed clean slab and the free adsorbate, so that a negative one means binding. It has no zero-point, thermal or spin–orbit term.", "method": "Plane-wave PAW DFT, with a dipole correction and Gaussian smearing of 0.2 eV, extrapolated to none. r²SCAN+rVV10 relaxed the slabs at a cutoff of 570 eV with a Γ-centred 3×3 mesh. rev-vdW-DF2 and vdW-DF2 each relaxed the lowest structure and its references again, with no search of its own (so a looser form may be lower in it) and with the slab scaled to its own lattice, at 510 eV (570 for vdW-DF2). The free adsorbate is in a box, at Γ with 0.01 eV of smearing, relaxed from a conformer that the learned potential OrbMol chose. The DFT code's cutoffs are the middle of a smooth edge, and its single points have its search for lower electronic states. The slab's runs have no spin.", "slab": "The slab was cut from the bulk crystal, with 4 atomic layers. The lowest 2 are held at the bulk's places. Its cell has 64 W, and one adsorbate on one side, which is 0.88 per nm².", "search": "The learned potential PET-MAD with D3 and another learned potential proposed poses from 240 starts and 48 further moves. DFT took a few steps in 10 trials, and went on to relax 4. The search was for the whole molecule, and didn't look for its reactions, whose products may lie much lower. Starts were put in contact, so a barrier may lie between the gas and a structure here.", "known_errors": "Against 16 measured energies of NH₃ and small organic molecules on Cu, Ag, Au and Pt, r²SCAN+rVV10 failed our check. It missed them by 0.22 eV on average (31% of their mean), always binding too strongly, and changes between like cases by 0.22 eV (42%). The other methods' errors in the energies were 11% in rev-vdW-DF2, 34% in vdW-DF2 and 55% in RPBE (4 cases). None of those adsorbates had Si. Against the RPA on its own structures, on Cu, Ru, Mo and TiN, r²SCAN+rVV10 bound molecules more strongly by 0.42 eV on average (44%, in 38 cases), and atoms and radicals by 0.45 eV (12%, in 17). rev-vdW-DF2 did so by 21% and 13%. In 70 random cases, two searches that were at least as thorough as this one differed by over 0.05 eV in five (by up to 1.2 eV, or about 50%), and in a sixth only one of them found a minimum with the molecule whole. So a lower structure is missed in a few per cent or more. In 25 cases, 1.3 to 2 times the area moved the energy by 0.02 eV on average (1%), and 0.19 at most. On ten metallic faces two more held layers moved CO's and O's energies by 0.06 eV on average (2%), and by 0.13 at most.", "adsorption_energy_eV": {"r²SCAN+rVV10": -3.82, "rev-vdW-DF2": -3.34, "vdW-DF2": -1.91}, "agreement": "The 3 functionals agree on the sign. They span 1.91 eV, or 50% of r²SCAN+rVV10's value.", "log10_of_the_desorption_rate_per_s": {"about": "Only an estimate, which takes the binding energy for the barrier. Its prefactor of 1e16 per second is assumed, and could be off by two or three powers of ten. Each 0.1 eV of error in the energy is about another, and r²SCAN+rVV10 mostly binds too strongly, so the true rate is probably higher, and may lie outside the range. A reaction may come first.", "150 °C": {"r²SCAN+rVV10": -29, "range_over_the_functionals": [-29, -7]}, "300 °C": {"r²SCAN+rVV10": -18, "range_over_the_functionals": [-18, -1]}}, "in_r²SCAN+rVV10": {"geometry": {"about": "A bond here is a distance within 0.4 Å of the sum of two covalent radii, or 0.3 Å with H.", "binding": "Its Si is bonded to 2 W of the surface; 2 of its H are each bonded to 1 W of the surface; its N is bonded to 1 W of the surface.", "bonds_to_the_surface": {"adsorbate Si (which had bonds to 3 H and 1 N) to surface W": {"ang": [2.54, 2.54], "bond_index_ICOBI": [0.4, 0.4]}, "adsorbate H (which had bonds to 1 Si) to surface W": {"ang": [1.81, 1.82], "bond_index_ICOBI": [0.33, 0.33]}, "adsorbate N (which had bonds to 2 C and 1 Si) to surface W": {"ang": [2.32], "bond_index_ICOBI": [0.39]}}, "height_of_its_lowest_Si_over_the_outermost_W_ang": 1.99, "its_most_changed_bonds_free_and_adsorbed_ang": {"Si–H": [[1.484, 1.72], [1.484, 1.72], [1.496, 1.491]], "Si–N": [[1.716, 1.848]], "C–N": [[1.46, 1.493], [1.459, 1.491]]}, "angles_free_and_adsorbed_deg": {"at its bonded N": [[116.2, 119.2, 119.9], [110.3, 112.9, 115.8]]}, "largest_move_in_the_slab_but_for_H_ang": {"W": 0.13}, "shortest_distance_to_its_periodic_images_ang": 5.72}, "parts_of_the_energy_eV": {"straining_the_slab": 0.2, "straining_the_adsorbate": 2.24, "between_its_periodic_images_without_the_slab": -0.01, "joining_the_two_in_those_shapes": -6.25}, "rVV10's_term_within_the_whole_eV": -0.72, "bader_charges_e": {"net_on_the_adsorbate's_atoms": -0.66, "at_its_closest_bonds_before_and_after": {"adsorbate Si (which had bonds to 3 H and 1 N)": [2.9, 1.92], "adsorbate H (which had bonds to 1 Si)": [-0.7, -0.58], "adsorbate N (which had bonds to 2 C and 1 Si)": [-1.54, -1.43], "surface W": [-0.06, 0.15]}}, "dipole_of_the_free_adsorbate_debye": 1.23, "work_function_clean_and_covered_eV": [4.99, 4.01], "d_band_centre_of_the_clean_site_from_the_fermi_level_eV": {"W": 0.0}, "other_relaxed_structures": [{"binding": "Its Si is bonded to 2 W of the surface; 2 of its H are each bonded to 1 W of the surface; its N is bonded to 1 W of the surface.", "closest_bonds": ["adsorbate Si (which had bonds to 3 H and 1 N) to surface W, 2.49 Å", "adsorbate Si (which had bonds to 3 H and 1 N) to surface W, 2.54 Å"], "energy_from_the_same_zero_eV": -3.71}, {"binding": "Its Si is bonded to 3 W of the surface; 3 of its H are each bonded to 1 W of the surface.", "closest_bonds": ["adsorbate Si (which had bonds to 3 H and 1 N) to surface W, 2.50 Å", "adsorbate Si (which had bonds to 3 H and 1 N) to surface W, 2.51 Å"], "energy_from_the_same_zero_eV": -3.67}], "structure": {"about": "In Å, from the slab's nearest atom, with z along the outward normal.", "cell_ang": [[10.951, 0.0, 0.0], [-3.65, 10.325, 0.0], [0.0, 0.0, 28.0]], "adsorbate": ["Si -1.14 -1.16 1.96", "H -0.54 -1.56 3.26", "H -0.06 0.17 1.80", "H -2.04 -2.61 1.81", "C -3.38 2.09 3.35", "C -2.24 1.13 3.12", "N -2.60 -0.11 2.37", "C -3.73 -0.81 3.05", "C -3.51 -1.15 4.51", "H -3.00 3.04 3.72", "H -4.13 1.72 4.05", "H -3.92 2.30 2.41", "H -1.45 1.63 2.56", "H -1.80 0.84 4.09", "H -3.92 -1.73 2.49", "H -4.63 -0.20 2.93", "H -3.43 -0.27 5.15", "H -4.35 -1.74 4.87", "H -2.60 -1.75 4.64"], "nearest_atoms_of_the_slab": ["W 0.00 0.00 0.00", "W -1.85 -2.61 0.00", "W -2.81 0.04 0.07", "W -3.68 2.59 -0.04", "W -4.61 -2.59 -0.07", "W -0.94 2.60 -0.07", "W -5.52 -0.01 -0.05", "W 0.92 -2.60 -0.03", "W 2.73 -0.02 -0.04", "W -0.92 -5.18 -0.05", "W -6.41 2.57 -0.05", "W -3.67 -5.17 -0.06", "W 1.80 2.58 -0.06"]}}, "as_the_other_functionals_relaxed_it": {"rev-vdW-DF2": {"lattice_longer_by_percent": 0.3, "bond_from_its_Si_to_W_ang": 2.55}, "vdW-DF2": {"lattice_longer_by_percent": 2.7, "bond_from_its_Si_to_W_ang": 2.61}}, "orbital_levels_from_the_vacuum_eV": {"about": "An empty level within 1.2 eV of the vacuum is left out.", "r²SCAN+rVV10": {"free_adsorbate": {"highest_filled": -5.28}}}, "runs_below": "They are those on the slab with its adsorbate, and any that ran out of memory. The references' had like inputs, and are left out with their warnings. The first steps were stopped after six on purpose, which the DFT code can call a failure.", "run_times": ["relaxations with a learned potential, and not DFT (83 atoms): 41 s on one shared H100.", "search for poses with the learned potential PET-MAD-S 1.6.0 and D3 (83 atoms): 576 s on 16 vCPUs (Intel Xeon).", "r²SCAN+rVV10 first steps from several poses in the DFT code, 3 runs (83 atoms): 1,208 to 2,749 s each on 8 vCPUs (AMD EPYC, Intel Xeon).", "r²SCAN+rVV10 relaxation, 3 runs (83 atoms): 154 to 1,049 s each on 8 vCPUs (AMD EPYC).", "run in the DFT code that needed more memory, 2 runs: 329 to 390 s each on 8 vCPUs (AMD EPYC).", "r²SCAN+rVV10 single point (83 atoms): 1,041 s on 16 vCPUs (Intel Xeon).", "r²SCAN+rVV10 single point, 2 runs (83 atoms): 309 to 333 s each on 8 vCPUs (AMD EPYC).", "rev-vdW-DF2 relaxation (83 atoms): 229 s on 8 vCPUs (AMD EPYC).", "rev-vdW-DF2 single point (83 atoms): 152 s on 8 vCPUs (Intel Xeon).", "vdW-DF2 relaxation (83 atoms): 518 s on 8 vCPUs (AMD EPYC).", "vdW-DF2 single point (83 atoms): 54 s on 16 vCPUs (AMD EPYC)."]}